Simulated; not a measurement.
{"formula": "Mg2Zn2Ga7", "space_group": "C2/m", "property": "electric field gradients and quadrupole couplings", "method": {"name": "r²SCAN", "program": "dft", "known_error": "In our tests on 74 crystals, 83 quadrupole couplings of various elements lay typically 10% from the measured ones, and within 25% four times in five, though small ones can be far off."}, "notes": ["The gradients are for atoms at rest. Vzz is the tensor's principal value of largest size. A coupling is the size of eQVzz/h, for the isotope's tabulated quadrupole moment Q (Stone, IAEA, INDC(NDS)-0833, 2021). A site's number counts its element's sites in the structure's order."], "caution": "Some of these results are doubtful; see the notes after them.", "values": {"sites": {"Mg": {"Vzz_1e21_V_per_m2": 0.69, "asymmetry": 0.94, "isotope": "25Mg", "quadrupole_coupling_size_MHz": 3.32, "highest_NQR_line_MHz": 0.888}, "Zn": {"Vzz_1e21_V_per_m2": 2.06, "asymmetry": 0.27, "isotope": "67Zn", "quadrupole_coupling_size_MHz": 6.07, "highest_NQR_line_MHz": 1.8}, "Ga1": {"Vzz_1e21_V_per_m2": -7.06, "asymmetry": 0.08, "Vzz_axis": "at 13° to its shortest bond (to Mg)", "isotope": "69Ga", "quadrupole_coupling_size_MHz": 29.2, "highest_NQR_line_MHz": 14.6}, "Ga2": {"Vzz_1e21_V_per_m2": -3.95, "asymmetry": 0.34, "Vzz_axis": "at 31° to its shortest bond (to Zn)", "isotope": "69Ga", "quadrupole_coupling_size_MHz": 16.3, "highest_NQR_line_MHz": 8.33}, "Ga3": {"Vzz_1e21_V_per_m2": -2.89, "asymmetry": 0.1, "Vzz_axis": "towards a neighbouring Ga", "isotope": "69Ga", "quadrupole_coupling_size_MHz": 11.9, "highest_NQR_line_MHz": 5.98}}}, "structure": {"cell": {"a": 8.151, "b": 6.477, "c": 8.414, "beta": 115.98}, "sites": [["Mg", "4i", 0.1507, 0, 0.8666], ["Zn", "4g", 0, 0.2997, 0], ["Ga", "2c", 0, 0, 0.5], ["Ga", "4i", 0.4324, 0, 0.2361], ["Ga", "8j", 0.2102, 0.2122, 0.3354]], "relaxed_in": "r²SCAN", "starting_structure": "a calculated one from the Alexandria database"}, "ground_state": {"method": "r²SCAN", "program": "dft", "energy_above_hull_meV_per_atom": 115, "magnetic_order": "none"}, "notes_on_the_results": {"notes": ["By Löwdin's projections, Ga1's p orbital along the axis of Vzz holds 0.88 electrons, and the two across it 0.58 each on average; Ga2's p orbital along the axis of Vzz holds 0.86 electrons, and the two across it 0.78 each on average; Ga3's p orbital along the axis of Vzz holds 0.85 electrons, and the two across it 0.71 each on average. These counts move charge from anions to cations, so they compare only between sites with like neighbours, and to about 0.03 electron. In our tests such counts followed large changes of a gradient, but not always those of about 10%.", "At Mg and Zn, a coarser mesh of k-points may change the gradient by up to a quarter, or by 0.04 × 10²¹ V/m² where it is small.", "Where the asymmetry is near 1, Vzz's sign and axis say little."]}, "run_times": {"this_property": ["r²SCAN single point with electric field gradients, 2 runs (11 atoms): 10 s (480 k-points) and 35 s (1,024 k-points) on 16 vCPUs.", "r²SCAN single point (11 atoms, 480 k-points): 12 s on 16 vCPUs (AMD EPYC).", "Together these used 15 vCPU-minutes."]}}